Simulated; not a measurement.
{"formula": "K3Ca2PaTe6", "space_group": "C2/m", "property": "spin–orbit splittings at the band edges", "method": {"name": "r²SCAN with spin–orbit coupling", "program": "dft", "known_error": "In our tests on 11 semiconductors with no atom heavier than tellurium, r²SCAN's split-off energies were typically 5% under the measured ones (in Carrier and Wei, arXiv:cond-mat/0403409), while its gaps are usually too narrow, and its spin splittings have had only one test against measurement (Sakano et al., arXiv:1205.3005)."}, "notes": ["The bands, and so the gap, were made self-consistent with spin–orbit coupling, with no atom moved.", "The crystal has an inversion, which with time reversal keeps every level twofold, so no band's spins are split.", "Coordinates of k are in the reciprocal axes of the conventional cell.", "The remaining notes are on the crystal's structure and ground state.", "Few compounds of Pa have been made, so a missing competing phase is likelier than usual.", "The gap in r²SCAN+rVV10 is typically 20 to 30% too narrow, by our tests.", "With spin–orbit coupling a gap in r²SCAN+rVV10 is usually too narrow, so it needn't be nearer the real one than the gap without."], "caution": "Some of these results are doubtful; see the notes after them.", "values": {"r²SCAN_gap_without_the_coupling_eV": 1.49, "r²SCAN_gap_with_the_coupling_eV": 1.21, "valence_top_at": "Γ", "conduction_bottom_at": "zone-boundary point k = (0, 0, 0.5)", "valence_spin_splitting_meV": 0, "valence_spin_splitting_coefficient_α_eV_Å": 0, "conduction_spin_splitting_meV": 0, "conduction_spin_splitting_coefficient_α_eV_Å": 0}, "structure": {"cell": {"a": 7.849, "b": 13.587, "c": 8.475, "beta": 107.96}, "sites": [["K", "2a", 0, 0, 0], ["K", "4g", 0, 0.3279, 0], ["Ca", "4h", 0, 0.1659, 0.5], ["Pa", "2d", 0, 0.5, 0.5], ["Te", "4i", 0.2549, 0, 0.7139], ["Te", "8j", 0.2295, 0.3411, 0.7122]], "relaxed_in": "r²SCAN+rVV10", "starting_structure": "a calculated one from the Alexandria database"}, "ground_state": {"method": "r²SCAN+rVV10", "program": "dft", "energy_above_hull_meV_per_atom": 0, "magnetic_order": "none"}, "notes_on_the_results": {"notes": ["Without the coupling, the valence edge at Γ has three levels within 228 meV. With it, the second pair of levels there lies 130 meV lower than the first, and the third 479 meV lower. The closest fit to one threefold level has a split-off energy of 361 meV. That doesn't count as a value, since without the coupling another level lies only 192 meV beyond them, and may be among those pairs.", "Without the coupling, the conduction edge isn't a threefold level that lies clear of the other bands, so it gets no split-off energy."]}, "run_times": {"this_property": ["r²SCAN single point, 2 runs (12 atoms): 24 s (3×3×3 k-mesh) and 56 s (100 k-points) on 4 vCPUs (Intel Xeon).", "r²SCAN single point with band energies (12 atoms, 3×3×3 k-mesh, bands at 81 k-points): 12 s on 16 vCPUs (Intel Xeon).", "r²SCAN single point with band energies (12 atoms, 3×3×3 k-mesh, bands at 28 k-points): 46 s on 4 vCPUs (Intel Xeon).", "r²SCAN+SOC single point with band energies (12 atoms, 3×3×3 k-mesh, with a search for the band edges over many further k-points): 30 s on 16 vCPUs (Intel Xeon).", "Together these used 20 vCPU-minutes."]}}